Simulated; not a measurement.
{"formula": "CoSe", "space_group": "P4/nmm", "property": "plasma frequency and Fermi velocity", "method": {"name": "r²SCAN+rVV10", "program": "The DFT code and BoltzTraP2 26.3.1", "known_error": "In our tests on 28 metals, its plasma frequencies missed the measured ones by 13% in the median and were mostly too high, most of all in the magnets Fe and FeSn, at 1.7 and 2.6 times the measured."}, "notes": ["BoltzTraP2 interpolated the bands from 593 irreducible k-points. The sums over the Fermi surface are at 300 K, without spin–orbit coupling, averaged over magnetic domains. The plasma frequency is Drude's, unscreened. All electrons are taken to have one mean free path λ, which isn't calculated. Correlations that make electrons heavier are left out.", "These are the figures of the magnetic order that is given, and can change much with that order.", "The remaining notes are on the crystal's structure and ground state.", "Without a U, r²SCAN+rVV10 can turn an insulating sulfide or selenide with moments into a metal, as r²SCAN did GaV₄S₈ in our tests, though most such metals had no gap in HSE06 either.", "r²SCAN+rVV10 can give a metal moments that are too large, or that the real one lacks, and can choose the wrong order.", "r²SCAN puts the magnetic metals Cr, Fe and Co too low in energy beside many of their compounds, so this crystal's energy above the hull may be too high."], "caution": "The crystal's structure or ground state is in some doubt; see the notes after the results.", "values": {"plasma_frequency_eV": 2.17, "rms_fermi_velocity_1e5_m_per_s": 2.09, "resistivity_times_mean_free_path_1e-16_ohm_m2": 23.9, "lowest_plasma_frequency_eV": 1.69, "highest_plasma_frequency_eV": 2.37, "resistivity_times_mean_free_path_along_best_axis_1e-16_ohm_m2": 20.1, "resistivity_times_mean_free_path_along_worst_axis_1e-16_ohm_m2": 38.6}, "structure": {"origin_choice": 2, "cell": {"a": 3.672, "c": 5.452}, "sites": [["Co", "2a", 0.75, 0.25, 0], ["Se", "2c", 0.25, 0.25, 0.2668]], "relaxed_in": "r²SCAN+rVV10", "starting_structure": "a calculated one from the Open Quantum Materials Database"}, "ground_state": {"method": "r²SCAN+rVV10", "program": "dft", "energy_above_hull_meV_per_atom": 106, "magnetic_order": "antiferromagnetic"}, "notes_on_the_results": {"notes": ["The plasma frequency is 2.37 eV in the ab plane and 1.69 along c, with a root mean square of 2.17.", "The resistivity times λ is 20.1 × 10⁻¹⁶ Ω m² in the ab plane and 38.6 along c, with a harmonic mean of 23.9.", "The remaining notes are on the crystal's structure and ground state.", "Another structure of this formula, one built by analogy with a form of MnSe, in space group F-43m, lies 73 meV per atom below the crystal.", "Another structure of this formula, one from the Materials Project in space group P6_3/mmc, lies 39 meV per atom below the crystal."]}, "run_times": {"this_property": ["r²SCAN+rVV10 single point with band energies, 5 runs (8 atoms, 600 k-points, spin-polarised): from 15 s (bands at 110 k-points) to 25 s (bands at 320 k-points) on 16 vCPUs, summing to 1.8 min.", "BoltzTraP2, band interpolation and Boltzmann transport, 3 runs (8 atoms, 8 bands): from 4 s (258 irreducible k-points) to 5 s (110 irreducible k-points) on 4 vCPUs (AMD EPYC), summing to 13 s.", "Together these used 29 vCPU-minutes."]}}